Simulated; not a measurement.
{"formula": "TiN", "space_group": "Fm-3m", "property": "relaxed structure and ground state", "method": {"name": "vdW-DF3-opt2", "program": "VASP 6.6.1", "in_general": "The crystal is relaxed with density functional theory in VASP, a plane-wave PAW code, using vdW-DF3-opt2, a nonlocal van der Waals functional, with spin. DFT starts from a learned potential's guess (PET-MAD or PET-OMat) where that lies near the starting structure, and from the starting structure too where the guess goes far. A few collinear magnetic orders are tried wherever a moment survives, and the relaxation keeps the starting symmetry unless such an order lowers it. All this is at 0 K, for perfectly ordered crystals, without zero-point energy, spin–orbit coupling or a Hubbard U. VASP gives the energies, forces and stresses, and our own optimiser moves the atoms and the cell, with the stress corrected for the finite cutoff."}, "values": {"volume_Å3_per_atom": 9.41, "density_g_per_cm3": 5.46, "formation_energy_eV_per_atom": -1.966, "band_gap_eV": 0.0, "magnetic_order": "none"}, "structure": {"cell": {"a": 4.222}, "sites": [["Ti", "4a", 0, 0, 0], ["N", "4b", 0.5, 0.5, 0.5]], "relaxed_in": "vdW-DF3-opt2", "starting_structure": "a measured one from the Crystallography Open Database", "before_relaxation": {"space_group": "Fm-3m", "cell": {"a": 4.238}, "sites": [["Ti", "4a", 0, 0, 0], ["N", "4b", 0.5, 0.5, 0.5]]}}, "measured": ["Measured at an unlisted temperature: a = 4.238 Å (Acta Chemica Scandinavica, 1954; COD 1100036). The relaxed volume is 1.1% smaller."], "notes_on_the_results": {"notes": ["Relaxed TiN: space group Fm-3m, 2 atoms in the primitive cell, 9.41 Å³ per atom, 5.46 g/cm³", "Neighbours: Ti has 6 N at 2.11 Å and 12 Ti at 2.99 Å [TiN₆ octahedron]. N has 6 Ti at 2.11 Å.", "Formation energy: −1.966 eV per atom, from ω-Ti (space group P6/mmm; vdW-DF3-opt2 puts this form 12 meV per atom lower than hcp Ti) and N₂ molecules.", "Magnetism: no moments. No lower state came from starting with parallel spins.", "Band gap (vdW-DF3-opt2): none, so it is a metal. The density of states at the Fermi level, averaged over about 0.1 eV, is 0.41 per eV per atom."]}, "run_times": {"this_calculation": ["VASP, vdW-DF3-opt2 single point, 3 runs (2 atoms, light settings): from 15 s (13×13×13 k-mesh) to 44 s (6×6×6 k-mesh, spin-polarised) on 16 vCPUs (Intel Xeon), summing to 80 s.", "The learned potential PET-OMat, finite-difference Hessian to precondition DFT's relaxation, 2 runs (2 atoms): 5 to 8 s each on 4 vCPUs (Intel Xeon).", "VASP, vdW-DF3-opt2 relaxation, 2 runs (2 atoms, 3 steps): 34 s (18×18×18 k-mesh) and 48 s (13×13×13 k-mesh) on 16 vCPUs.", "VASP, vdW-DF3-opt2 single point with band energies (2 atoms, 13×13×13 k-mesh, bands at 199 k-points): 20 s on 16 vCPUs (AMD EPYC).", "Together these used 49 vCPU-minutes."]}}